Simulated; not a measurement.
{"formula": "KLi2AsSe4", "space_group": "I-42m", "property": "point defect", "of": {"defect": "Si on As's site"}, "method": {"name": "r²SCAN+rVV10 supercell at one k-point, searched from several starting structures in PBEsol, corrected for its size, and set against HSE06's band edges", "program": "VASP 6.6.1, with our DFT code for the band edges and the permittivity, and pydefect 0.10.1 for the correction", "known_error": "Twenty-four acceptors' levels were 0.26 eV from measured ones on average, and mostly too deep, and localised holes were up to 0.8 eV too deep; formation energies were 0.5 eV off for Schottky and Frenkel pairs, nearly all in halides, and a like calculation of neutral oxygen vacancies was 0.8 eV off."}, "notes": ["Charges from +3 to −1 were calculated, in a supercell of 48 atoms whose images lie 10.9 Å apart. There, at one mean-value k-point, away from Γ, VASP relaxed 18 defect structures with PBEsol, and then, with r²SCAN+rVV10, the best at each charge that the defect held. A relaxation stops, often at its first step in the second functional, once it is predicted to gain under 4 meV more in the first or 8 meV in the second, and that gain is counted. One that runs out of steps may have up to 50 meV left. The size correction (after Kumagai and Oba) uses a static permittivity of 7.4 to 8.5 by axis.", "Only the nearest neighbours are listed, so longer bonds may be left out.", "The remaining notes are on the crystal's structure and ground state.", "The gap in r²SCAN+rVV10 is typically 20 to 30% too narrow, by our tests."], "caution": "Some of these results are doubtful; see the notes after them.", "structure": {"cell": {"a": 6.912, "c": 8.443}, "sites": [["K", "2a", 0, 0, 0], ["Li", "4d", 0, 0.5, 0.25], ["As", "2b", 0, 0, 0.5], ["Se", "8i", 0.1954, 0.1954, 0.343]], "relaxed_in": "r²SCAN+rVV10", "starting_structure": "a calculated one from the Alexandria database"}, "values": {"host_band_gap_eV": 1.79, "stable_charges": [0, -1], "further_charges_may_be_stable": true, "transition_levels": [{"charges": "0/-1", "above_valence_band_eV": 0.91, "below_conduction_band_eV": 0.89, "kind": "hole localised at the defect"}], "formation_energy_with_fermi_level_at_valence_band_top_eV": {"+1": 0.58, "0": 0.53, "-1": 1.44}, "formation_energy_with_fermi_level_in_mid_gap_eV": 0.53, "growth_for_these_energies": {"favours_the_defect": "most", "chemical_potentials_from_elements_at_0_K_eV": {"Si": -1.91, "As": -0.42}, "in_equilibrium_with": ["elemental Se", "solid LiAsSe₂ from the Materials Project", "solid Li₄SiSe₄ from our own calculations", "solid K₂Li₂SiSe₄ from our own calculations"]}, "unpaired_electrons": {"0": 1, "-1": 0}, "capture_of_a_carrier": {"charge_before": 0, "captures": "electron", "zero_phonon_line_eV": 0.89, "relaxation_energy_eV": 0.6, "mean_phonon_energy_meV": 28, "huang_rhys_factor": 21.7, "classical_barrier_to_nonradiative_capture_eV": 0.03, "emission_peak_if_radiative_eV": null, "emission_width_at_300_K_eV": null}}, "ground_state": {"method": "r²SCAN+rVV10", "program": "our DFT code", "energy_above_hull_meV_per_atom": 0, "magnetic_order": "none"}, "notes_on_the_results": {"notes": ["Aligned by the mean electrostatic potential, HSE06's valence-band top lies 0.33 eV below r²SCAN+rVV10's, and its conduction-band bottom 0.31 eV above r²SCAN+rVV10's, whose gap is 1.16 eV with the supercell's settings. Unless it is said below, a deep level stays put while those edges move, so its depth changes by that edge's shift.", "At the level (0/−1) the hole is localised on a pair of Se that were 3.72 Å apart. Its energy is taken from the orbital that it empties, in the distorted cell with that orbital filled, since r²SCAN would spread it out, and moves with the valence-band top from r²SCAN to HSE06. It isn't known whether the defect can turn positive, since no starting structure put a second hole into the first one's distortion.", "At a charge of −1, it has 4 Se at 2.26 Å, where As had 4 Se at 2.32 Å. At a charge of 0 the defect has the localised hole. It is shared by two Se, which close from 3.72 to 3.32 Å and hold 42% of its orbital each.", "At a charge of +1 it or the atoms near it can rearrange, but the best such structure that was found misses being stable by 0.05 eV where it comes nearest: it has 4 Se at 2.20 to 2.35 Å, where As had 4 Se at 2.32 Å, and lies 0.3 Å off the site, and one Se atom has moved 1.4 Å off its site, and two Se have formed a bond of 2.52 Å.", "At a charge of 0 the defect can capture an electron from the conduction-band bottom, which frees 0.89 eV. The atoms then move, by 4.1 amu^½ Å in mass-weighted distance, and give 0.60 eV to phonons, so the emission peaks at 0.28 eV. Of that relaxation, 0.13 eV is the correction for the cell's size, mostly for the ions' polarisation beyond it. The motion and its forces are only those within the cell. By the forces that set off that motion, the phonons' mean energy is 28 meV, and so the Huang–Rhys factor is 22. That makes the band 0.31 eV wide at half its height in the cold, and 0.44 eV at 300 K. The two states' parabolas cross 0.03 eV up, which is the classical barrier to capture without light. Any error in HSE06's gap passes into these energies. Stiff modes rule the phonons' mean energy, so the Huang–Rhys factor is a lower bound. By these energies so much of what the capture frees goes to phonons that it would hardly give light, so its peak and width are only for information. In our tests in GaN, this method's emission peaks were 0.15 to 0.9 eV too low.", "With the Fermi level less than 0.35 eV below the conduction-band bottom its energy is below zero, so it would form until it had pushed the Fermi level back."]}, "run_times": {"this_property": ["Our DFT code, r²SCAN single point, 2 runs (8 atoms): 10 s (75 k-points) and 16 s (192 k-points) on 4 vCPUs (Intel Xeon).", "Our DFT code, r²SCAN single point with band energies, 3 runs (8 atoms): from 10 s (75 k-points, bands at 10 k-points) to 20 s (75 k-points, bands at 59 k-points) on 4 vCPUs (Intel Xeon), summing to 47 s.", "Our DFT code, HSE06 single point with band energies (8 atoms, 5×5×5 k-mesh, bands at 1 k-point): 72 s on 16 vCPUs (Intel Xeon).", "Our DFT code, r²SCAN DFPT Γ-point phonons, permittivity and Born charges with their ground state (8 atoms, 5×5×5 k-mesh, further k-points of its own for the field's response): 17 s on 16 vCPUs (AMD EPYC).", "pydefect, finite-size charge corrections, 25 runs: 2 to 3 s each on 4 vCPUs, summing to 53 s.", "Its runs, timed or not, include those on the perfect crystal, and any on an element, but not those behind its hull of competing phases."]}}